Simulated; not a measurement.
{"formula": "Bi2(SO4)(TeO3)2", "space_group": "C2/c", "property": "point defect", "of": {"defect": "interstitial H"}, "method": {"name": "HSE06 supercell at one k-point, with the atoms held where r²SCAN left them after a search in PBEsol, and corrected for its size", "program": "VASP 6.6.1, with our DFT code for the band gap and the permittivities, and pydefect 0.10.1 for the correction", "known_error": "This sort of defect wasn't checked systematically, but donors' levels deeper than 0.1 eV were 0.3 eV from measured ones on average, and anion vacancies' 0.5 eV."}, "notes": ["Charges from +3 to −1 were calculated, in a supercell of 90 atoms whose images lie 9.6 Å apart. There, at one mean-value k-point, away from Γ, VASP relaxed 19 defect structures with PBEsol, and then, with r²SCAN, the best at each charge that the defect held. A relaxation stops, often at its first step in the second functional, once it is predicted to gain under 4 meV more in the first or 8 meV in the second, and that gain is counted. One that runs out of steps may have up to 50 meV left. The size correction (after Kumagai and Oba) uses a static permittivity of 14 to 21 by axis.", "Only its likeliest places were calculated, so a lower one may have been missed. Only the nearest neighbours are listed, so longer bonds may be left out.", "In such a compound of Bi, HSE06's gap may be too wide as well as too narrow, and the levels' depths err with it.", "The remaining notes are on the crystal's structure and ground state.", "With spin–orbit coupling a gap in r²SCAN is usually too narrow, so it needn't be nearer the real one than the gap without."], "structure": {"cell": {"a": 15.829, "b": 7.563, "c": 8.117, "beta": 112.79}, "sites": [["Bi", "8f", 0.1814, 0.1479, 0.1436], ["Te", "8f", 0.1139, 0.4263, 0.4647], ["S", "4e", 0, 0.8979, 0.25], ["O", "8f", 0.0128, 0.214, 0.9083], ["O", "8f", 0.0833, 0.0093, 0.2988], ["O", "8f", 0.1244, 0.3703, 0.2461], ["O", "8f", 0.1957, 0.2665, 0.6218], ["O", "8f", 0.2013, 0.3879, 0.0056]], "relaxed_in": "r²SCAN", "starting_structure": "a calculated one from the Materials Cloud three-dimensional crystals database, as copied in the data set Massive Atomic Diversity"}, "values": {"host_band_gap_eV": 4.94, "stable_charges": [1, -1], "transition_levels": [{"charges": "+1/-1", "above_valence_band_eV": 3.37, "below_conduction_band_eV": 1.57}]}, "ground_state": {"method": "r²SCAN", "program": "our DFT code", "energy_above_hull_meV_per_atom": 0, "magnetic_order": "none"}, "notes_on_the_results": {"notes": ["VASP then ran HSE06 on four of the defect's structures and on the perfect cell, with the atoms held. Those are the states that were stable in r²SCAN or might become so, and the hybrid hasn't tested any other charge. The valence-band top is the perfect cell's highest level, moved by r²SCAN's step from its k-point to the true top, and the gap of 4.9 eV is HSE06's by our DFT code. These values leave out spin–orbit coupling, which narrows the ground state's gap by 0.38 eV.", "As the Fermi level rises through the gap, the defect's charge goes from +1 to −1. (+1/−1) lies 3.37 eV above the valence-band top and 1.57 eV below the conduction-band bottom. It takes more than one electron at once (negative U), and there the charge 0 lies 0.42 eV higher.", "Counting from the valence-band top, the study from r²SCAN's energies, in the same gap, has (+1/−1) at 3.32 eV.", "At a charge of +1, it has 1 O at 1.08 Å. At a charge of −1, it has 1 O at 0.99 Å, and one O atom has moved 1.0 Å off its site.", "In r²SCAN the lowest state at a charge of −1 came from the proton's own structure, and lies 0.29 eV below the best from the other starting structures. From +1 to that state the H stays bonded to O, and one Te–O bond lengthens from 1.94 to 3.23 Å.", "The remaining notes are on the crystal's structure and ground state.", "Without spin–orbit coupling, a wide gap in r²SCAN of an oxide of Bi is typically within about 10% of the measured edge of absorption."]}, "run_times": {"this_property": ["Our DFT code, r²SCAN single point (30 atoms, 3×3×3 k-mesh): 16 s on 4 vCPUs (AMD EPYC).", "Our DFT code, HSE06 single point with band energies (30 atoms, 16 k-points, bands at 2 k-points): 2.5 min on 16 vCPUs (AMD EPYC).", "Our DFT code, r²SCAN single point with band energies (30 atoms, 48 k-points, bands at 4 k-points): 12 s on 16 vCPUs (AMD EPYC).", "Our DFT code, r²SCAN DFPT Γ-point phonons, permittivity and Born charges with their ground state (30 atoms, 3×3×3 k-mesh, further k-points of its own for the field's response): 1.8 min on 16 vCPUs (AMD EPYC).", "Our DFT code, r²SCAN DFPT Γ-point phonons with their ground state (30 atoms, 100 k-points): 4.0 min on 16 vCPUs (AMD EPYC).", "pydefect, finite-size charge corrections, 23 runs: 2 to 3 s each on 4 vCPUs (AMD EPYC), summing to 60 s.", "Its runs, timed or not, include those on the perfect crystal, and the semilocal search for the defect's structures."]}}